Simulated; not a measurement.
{"material": "amorphous Si₀.₈In₀.₂O₁.₁₆N₀.₅ on GaN", "family": "amorphous insulators on GaN and silicon carbide", "design": {"channel": "GaN", "host": "Si", "guest": "In", "share": 0.2, "nitrogen": 0.3}, "what": "one periodic stack of amorphous Si₀.₈In₀.₂O₁.₁₆N₀.₅ and GaN(0001), with two interfaces", "formula": "Ga120In10H18N148O62Si40", "method": "Quenched from the melt with the learned potential PET-MAD, and partly relaxed in r²SCAN with the channel's inner planes held. The barriers use this stack's line-up, HSE06 edges for the channel, and dielectric-dependent PBE0 edges for the vibrating glass. The channel is two mirrored halves, whose backs are capped with hydrogen and face each other across a gap.", "check_against_measurements": {"summary": "Barriers for holes were compared with 18 photoemission values from three groups, mostly of simple oxides on GaN. A change of insulator within one group's values was 0.63 eV off, against 1.03 eV for predicting no change, but among the metal oxides alone it was hardly better than predicting no change. Barriers for electrons failed the same check (1.6 eV off, no better than no change), and oxynitrides, the interface's own dipole and the other properties are unchecked.", "properties": {"barrier for holes": {"bar": "missed, with an error in a change of 0.63 eV, where 0.5 was allowed and predicting no change gives 1.03", "least_change_taken_as_resolved": "0.65 eV"}}, "failed": {"barrier for electrons": "an error in a change of 1.63 eV, against a bar of 0.50 and 1.60 for predicting no change"}}, "known_limit": "Against 12 measured cases on GaN and SiC, ten of this method's conduction edges were within about 0.8 eV, as often high as low. MgO's was about 3 eV too low, and that of an oxide of Al and Ti 1.5 eV too high. So a change in the barrier for electrons between insulators was no better than predicting none.", "caveats": ["By our own rule, a cell is partly crystallised if its cations' strongest Bragg peak is over half a perfect crystal's. Glassy ones have 0.15 to 0.4 of it, and some lie between.", "The hybrid's gaps of these glasses can miss those of real films by about 2 eV either way. Silica's is 9.9 eV against a measured 8.9 (Afanas'ev and Stesmans, 2000), and MgO's barriers on GaN are 2.3 eV for holes and 0.1 for electrons, against a measured 1.2 and 2.8 (Supardan and colleagues, 2019)."], "against_photoemission": "This very pair wasn't compared. In the check's SiO₂ on GaN, the barrier for holes is within 0.1 eV of the median of 2 series of measurements (whose values span 1.2 eV). Nitrogen moves the valence edge, and this design may miss by another amount.", "quench_ps": 13.8, "partly_crystallised": false, "strongest_bragg_peak_of_the_cations": 0.166, "barriers_ev": {"electrons": 0.897, "holes": 1.209}, "r2scan_gap_at_one_k_point_ev": 1.275, "largest_force_left_ev_angstrom": 0.1, "structure_from_learned_potential": {"lattice_angstrom": [[9.567, 5.524, 0.0], [-9.567, 5.524, 0.0], [0.0, 0.0, 47.559]], "sites_fractional": [["Ga", 0.9911, 0.4928, 0.5915], ["Ga", 0.1675, 0.8286, 0.5906], ["Ga", 0.0036, 0.9987, 0.587], ["Ga", 0.1597, 0.328, 0.5876], ["Ga", 0.3306, 0.6675, 0.5891], ["Ga", 0.3323, 0.1624, 0.5896], ["Ga", 0.4941, 0.5019, 0.593], ["Ga", 0.6717, 0.8344, 0.5895], ["Ga", 0.5, 0.9992, 0.592], ["Ga", 0.6654, 0.3269, 0.5897], ["Ga", 0.8262, 0.6572, 0.5886], ["Ga", 0.8444, 0.1592, 0.5898], ["N", 0.1599, 0.6597, 0.5771], ["N", 0.3352, 0.9975, 0.5761], ["N", 0.1685, 0.1672, 0.5756], ["N", 0.3268, 0.4971, 0.5767], ["N", 0.5001, 0.832, 0.5771], ["N", 0.4995, 0.3341, 0.5789], ["N", 0.6603, 0.6626, 0.5768], ["N", 0.836, 0.9938, 0.5734], ["N", 0.6733, 0.1633, 0.5779], ["N", 0.8293, 0.4919, 0.5751], ["N", 0.9984, 0.8265, 0.5767], ["N", 0.9992, 0.3337, 0.5761], ["Ga", 0.1653, 0.6655, 0.5357], ["Ga", 0.334, 0.9993, 0.5355], ["Ga", 0.167, 0.1668, 0.5345], ["Ga", 0.3331, 0.5001, 0.5353], ["Ga", 0.5005, 0.834, 0.5358], ["Ga", 0.5003, 0.3343, 0.5363], ["Ga", 0.6654, 0.6663, 0.5357], ["Ga", 0.8332, 0.9992, 0.5339], ["Ga", 0.6676, 0.1659, 0.536], ["Ga", 0.8332, 0.4986, 0.5349], ["Ga", 0.9999, 0.8318, 0.5353], ["Ga", 0.9995, 0.3338, 0.5351], ["N", 0.0, 0.5, 0.5219], ["N", 0.1667, 0.8333, 0.5219], ["N", 0.0, 0.0, 0.5219], ["N", 0.1667, 0.3333, 0.5219], ["N", 0.3333, 0.6667, 0.5219], ["N", 0.3333, 0.1667, 0.5219], ["N", 0.5, 0.5, 0.5219], ["N", 0.6667, 0.8333, 0.5219], ["N", 0.5, 0.0, 0.5219], ["N", 0.6667, 0.3333, 0.5219], ["N", 0.8333, 0.6667, 0.5219], ["N", 0.8333, 0.1667, 0.5219], ["Ga", 0.0, 0.5, 0.4807], ["Ga", 0.1667, 0.8333, 0.4807], ["Ga", 0.0, 0.0, 0.4807], ["Ga", 0.1667, 0.3333, 0.4807], ["Ga", 0.3333, 0.6667, 0.4807], ["Ga", 0.3333, 0.1667, 0.4807], ["Ga", 0.5, 0.5, 0.4807], ["Ga", 0.6667, 0.8333, 0.4807], ["Ga", 0.5, 0.0, 0.4807], ["Ga", 0.6667, 0.3333, 0.4807], ["Ga", 0.8333, 0.6667, 0.4807], ["Ga", 0.8333, 0.1667, 0.4807], ["N", 0.1667, 0.6667, 0.4673], ["N", 0.3333, 1.0, 0.4673], ["N", 0.1667, 0.1667, 0.4673], ["N", 0.3333, 0.5, 0.4673], ["N", 0.5, 0.8333, 0.4673], ["N", 0.5, 0.3333, 0.4673], ["N", 0.6667, 0.6667, 0.4673], ["N", 0.8333, 1.0, 0.4673], ["N", 0.6667, 0.1667, 0.4673], ["N", 0.8333, 0.5, 0.4673], ["N", 0.0, 0.8333, 0.4673], ["N", 1.0, 0.3333, 0.4673], ["Ga", 0.1667, 0.6667, 0.4261], ["Ga", 0.3333, 1.0, 0.4261], ["Ga", 0.1667, 0.1667, 0.4261], ["Ga", 0.3333, 0.5, 0.4261], ["Ga", 0.5, 0.8333, 0.4261], ["Ga", 0.5, 0.3333, 0.4261], ["Ga", 0.6667, 0.6667, 0.4261], ["Ga", 0.8333, 1.0, 0.4261], ["Ga", 0.6667, 0.1667, 0.4261], ["Ga", 0.8333, 0.5, 0.4261], ["Ga", 0.0, 0.8333, 0.4261], ["Ga", 1.0, 0.3333, 0.4261], ["N", 0.0, 0.5, 0.4127], ["N", 0.1667, 0.8333, 0.4127], ["N", 0.0, 0.0, 0.4127], ["N", 0.1667, 0.3333, 0.4127], ["N", 0.3333, 0.6667, 0.4127], ["N", 0.3333, 0.1667, 0.4127], ["N", 0.5, 0.5, 0.4127], ["N", 0.6667, 0.8333, 0.4127], ["N", 0.5, 0.0, 0.4127], ["N", 0.6667, 0.3333, 0.4127], ["N", 0.8333, 0.6667, 0.4127], ["N", 0.8333, 0.1667, 0.4127], ["Ga", 0.0, 0.5, 0.3715], ["Ga", 0.1667, 0.8333, 0.3715], ["Ga", 0.0, 0.0, 0.3715], ["Ga", 0.1667, 0.3333, 0.3715], ["Ga", 0.3333, 0.6667, 0.3715], ["Ga", 0.3333, 0.1667, 0.3715], ["Ga", 0.5, 0.5, 0.3715], ["Ga", 0.6667, 0.8333, 0.3715], ["Ga", 0.5, 0.0, 0.3715], ["Ga", 0.6667, 0.3333, 0.3715], ["Ga", 0.8333, 0.6667, 0.3715], ["Ga", 0.8333, 0.1667, 0.3715], ["N", 0.1667, 0.6667, 0.3581], ["N", 0.3333, 1.0, 0.3581], ["N", 0.1667, 0.1667, 0.3581], ["N", 0.3333, 0.5, 0.3581], ["N", 0.5, 0.8333, 0.3581], ["N", 0.5, 0.3333, 0.3581], ["N", 0.6667, 0.6667, 0.3581], ["N", 0.8333, 1.0, 0.3581], ["N", 0.6667, 0.1667, 0.3581], ["N", 0.8333, 0.5, 0.3581], ["N", 0.0, 0.8333, 0.3581], ["N", 1.0, 0.3333, 0.3581], ["H", 0.3333, 1.0, 0.3366], ["H", 0.1667, 0.1667, 0.3366], ["H", 0.3333, 0.5, 0.3366], ["H", 0.5, 0.8333, 0.3366], ["H", 0.6667, 0.6667, 0.3366], ["H", 0.6667, 0.1667, 0.3366], ["H", 0.8333, 0.5, 0.3366], ["H", 0.0, 0.8333, 0.3366], ["H", 1.0, 0.3333, 0.3366], ["Ga", 0.9937, 0.5007, 0.9999], ["Ga", 0.1785, 0.855, 0.0014], ["Ga", 0.0078, 0.0132, 0.9979], ["Ga", 0.1636, 0.3365, 0.9978], ["Ga", 0.3287, 0.6682, 0.0043], ["Ga", 0.339, 0.1785, 0.0016], ["Ga", 0.5069, 0.5046, 0.0004], ["Ga", 0.6585, 0.8347, 0.9941], ["Ga", 0.4859, 0.9982, 0.0006], ["Ga", 0.6688, 0.3367, 0.9991], ["Ga", 0.8412, 0.6791, 0.0005], ["Ga", 0.8472, 0.1651, 0.0009], ["N", 0.1625, 0.6719, 0.0121], ["N", 0.3369, 0.0148, 0.0168], ["N", 0.1715, 0.1778, 0.0133], ["N", 0.3339, 0.5032, 0.0127], ["N", 0.4972, 0.8361, 0.0123], ["N", 0.5075, 0.3402, 0.0156], ["N", 0.6711, 0.678, 0.0121], ["N", 0.8268, 0.9889, 0.0126], ["N", 0.6685, 0.1628, 0.0104], ["N", 0.8327, 0.5069, 0.0132], ["N", 0.0051, 0.8397, 0.0148], ["N", 0.0029, 0.3418, 0.0143], ["Ga", 0.1645, 0.6669, 0.0546], ["Ga", 0.3337, 0.002, 0.0563], ["Ga", 0.167, 0.1677, 0.0542], ["Ga", 0.3332, 0.4985, 0.0545], ["Ga", 0.5022, 0.8347, 0.0544], ["Ga", 0.5011, 0.334, 0.0552], ["Ga", 0.6676, 0.669, 0.0535], ["Ga", 0.8322, 0.9967, 0.0537], ["Ga", 0.6674, 0.1667, 0.0535], ["Ga", 0.8327, 0.501, 0.0543], ["Ga", 0.0003, 0.8342, 0.0549], ["Ga", 0.0012, 0.3345, 0.0548], ["N", 0.0, 0.5, 0.0681], ["N", 0.1667, 0.8333, 0.0681], ["N", 0.0, 0.0, 0.0681], ["N", 0.1667, 0.3333, 0.0681], ["N", 0.3333, 0.6667, 0.0681], ["N", 0.3333, 0.1667, 0.0681], ["N", 0.5, 0.5, 0.0681], ["N", 0.6667, 0.8333, 0.0681], ["N", 0.5, 0.0, 0.0681], ["N", 0.6667, 0.3333, 0.0681], ["N", 0.8333, 0.6667, 0.0681], ["N", 0.8333, 0.1667, 0.0681], ["Ga", 0.0, 0.5, 0.1092], ["Ga", 0.1667, 0.8333, 0.1092], ["Ga", 0.0, 0.0, 0.1092], ["Ga", 0.1667, 0.3333, 0.1092], ["Ga", 0.3333, 0.6667, 0.1092], ["Ga", 0.3333, 0.1667, 0.1092], ["Ga", 0.5, 0.5, 0.1092], ["Ga", 0.6667, 0.8333, 0.1092], ["Ga", 0.5, 0.0, 0.1092], ["Ga", 0.6667, 0.3333, 0.1092], ["Ga", 0.8333, 0.6667, 0.1092], ["Ga", 0.8333, 0.1667, 0.1092], ["N", 0.1667, 0.6667, 0.1227], ["N", 0.3333, 1.0, 0.1227], ["N", 0.1667, 0.1667, 0.1227], ["N", 0.3333, 0.5, 0.1227], ["N", 0.5, 0.8333, 0.1227], ["N", 0.5, 0.3333, 0.1227], ["N", 0.6667, 0.6667, 0.1227], ["N", 0.8333, 1.0, 0.1227], ["N", 0.6667, 0.1667, 0.1227], ["N", 0.8333, 0.5, 0.1227], ["N", 0.0, 0.8333, 0.1227], ["N", 1.0, 0.3333, 0.1227], ["Ga", 0.1667, 0.6667, 0.1638], ["Ga", 0.3333, 1.0, 0.1638], ["Ga", 0.1667, 0.1667, 0.1638], ["Ga", 0.3333, 0.5, 0.1638], ["Ga", 0.5, 0.8333, 0.1638], ["Ga", 0.5, 0.3333, 0.1638], ["Ga", 0.6667, 0.6667, 0.1638], ["Ga", 0.8333, 1.0, 0.1638], ["Ga", 0.6667, 0.1667, 0.1638], ["Ga", 0.8333, 0.5, 0.1638], ["Ga", 0.0, 0.8333, 0.1638], ["Ga", 1.0, 0.3333, 0.1638], ["N", 0.0, 0.5, 0.1773], ["N", 0.1667, 0.8333, 0.1773], ["N", 0.0, 0.0, 0.1773], ["N", 0.1667, 0.3333, 0.1773], ["N", 0.3333, 0.6667, 0.1773], ["N", 0.3333, 0.1667, 0.1773], ["N", 0.5, 0.5, 0.1773], ["N", 0.6667, 0.8333, 0.1773], ["N", 0.5, 0.0, 0.1773], ["N", 0.6667, 0.3333, 0.1773], ["N", 0.8333, 0.6667, 0.1773], ["N", 0.8333, 0.1667, 0.1773], ["Ga", 0.0, 0.5, 0.2184], ["Ga", 0.1667, 0.8333, 0.2184], ["Ga", 0.0, 0.0, 0.2184], ["Ga", 0.1667, 0.3333, 0.2184], ["Ga", 0.3333, 0.6667, 0.2184], ["Ga", 0.3333, 0.1667, 0.2184], ["Ga", 0.5, 0.5, 0.2184], ["Ga", 0.6667, 0.8333, 0.2184], ["Ga", 0.5, 0.0, 0.2184], ["Ga", 0.6667, 0.3333, 0.2184], ["Ga", 0.8333, 0.6667, 0.2184], ["Ga", 0.8333, 0.1667, 0.2184], ["N", 0.1667, 0.6667, 0.2319], ["N", 0.3333, 1.0, 0.2319], ["N", 0.1667, 0.1667, 0.2319], ["N", 0.3333, 0.5, 0.2319], ["N", 0.5, 0.8333, 0.2319], ["N", 0.5, 0.3333, 0.2319], ["N", 0.6667, 0.6667, 0.2319], ["N", 0.8333, 1.0, 0.2319], ["N", 0.6667, 0.1667, 0.2319], ["N", 0.8333, 0.5, 0.2319], ["N", 0.0, 0.8333, 0.2319], ["N", 1.0, 0.3333, 0.2319], ["H", 0.3333, 1.0, 0.2533], ["H", 0.1667, 0.1667, 0.2533], ["H", 0.3333, 0.5, 0.2533], ["H", 0.5, 0.8333, 0.2533], ["H", 0.6667, 0.6667, 0.2533], ["H", 0.6667, 0.1667, 0.2533], ["H", 0.8333, 0.5, 0.2533], ["H", 0.0, 0.8333, 0.2533], ["H", 1.0, 0.3333, 0.2533], ["N", 0.4029, 0.1003, 0.8856], ["Si", 0.3436, 0.553, 0.6484], ["O", 0.9011, 0.4391, 0.8241], ["Si", 0.9962, 0.8374, 0.7252], ["O", 0.9407, 0.7076, 0.8143], ["N", 0.5205, 0.0118, 0.6314], ["In", 0.4305, 0.717, 0.8517], ["Si", 0.2581, 0.0587, 0.7058], ["O", 0.7997, 0.0381, 0.7668], ["N", 0.624, 0.8191, 0.9533], ["N", 0.4365, 0.9066, 0.8558], ["N", 0.3988, 0.2333, 0.791], ["N", 0.9318, 0.7734, 0.7589], ["O", 0.7739, 0.586, 0.6239], ["O", 0.8756, 0.1391, 0.8203], ["O", 0.8799, 0.725, 0.9599], ["Si", 0.62, 0.1648, 0.6535], ["O", 0.1273, 0.0802, 0.8817], ["N", 0.8762, 0.2776, 0.8634], ["Si", 0.5231, 0.7945, 0.9247], ["N", 0.1771, 0.2354, 0.7628], ["In", 0.6741, 0.6565, 0.9397], ["Si", 0.9599, 0.4087, 0.774], ["O", 0.3284, 0.6893, 0.6297], ["Si", 0.4951, 0.2835, 0.8883], ["N", 0.3243, 0.2398, 0.7116], ["O", 0.9721, 0.3734, 0.6843], ["O", 0.3341, 0.901, 0.971], ["O", 0.9508, 0.4474, 0.9625], ["O", 0.6461, 0.7417, 0.7828], ["O", 0.8285, 0.1227, 0.7118], ["N", 0.8283, 0.2692, 0.923], ["O", 0.9459, 0.9453, 0.8038], ["O", 0.6439, 0.1572, 0.832], ["O", 0.3808, 0.2931, 0.8672], ["Si", 0.2764, 0.1221, 0.8671], ["O", 0.8028, 0.517, 0.6735], ["In", 0.1959, 0.7015, 0.7416], ["Si", 0.8692, 0.5958, 0.758], ["Si", 0.4382, 0.7676, 0.693], ["N", 0.6063, 0.8884, 0.681], ["Si", 0.7755, 0.163, 0.7559], ["O", 0.2393, 0.0624, 0.8355], ["Si", 0.0211, 0.8564, 0.9448], ["N", 0.709, 0.6374, 0.8958], ["Si", 0.3384, 0.3326, 0.7762], ["N", 0.3859, 0.6074, 0.6806], ["O", 0.8558, 0.8978, 0.8695], ["Si", 0.8568, 0.5571, 0.8316], ["Si", 0.2826, 0.8217, 0.941], ["O", 0.1655, 0.9433, 0.7878], ["O", 0.3804, 0.1986, 0.9644], ["N", 0.186, 0.8437, 0.6304], ["N", 0.6648, 0.3397, 0.9591], ["O", 0.8964, 0.592, 0.8651], ["Si", 0.8936, 0.0045, 0.6382], ["O", 0.6879, 0.4809, 0.829], ["O", 0.7251, 0.5173, 0.7764], ["Si", 0.8152, 0.3935, 0.9412], ["Si", 0.2415, 0.5186, 0.8049], ["In", 0.0751, 0.4424, 0.8666], ["N", 0.7506, 0.1212, 0.6562], ["N", 0.0996, 0.016, 0.723], ["O", 0.5976, 0.5041, 0.7048], ["In", 0.746, 0.9071, 0.8145], ["O", 0.9599, 0.1473, 0.6188], ["O", 0.0999, 0.9747, 0.9681], ["Si", 0.8167, 0.2528, 0.8278], ["Si", 0.2548, 0.5359, 0.9341], ["O", 0.1724, 0.4316, 0.643], ["Si", 0.0507, 0.4632, 0.656], ["In", 0.9993, 0.1451, 0.7861], ["Si", 0.5148, 0.9985, 0.8261], ["O", 0.1438, 0.452, 0.9086], ["O", 0.4808, 0.3373, 0.9183], ["N", 0.6239, 0.7231, 0.843], ["In", 0.5027, 0.7795, 0.7648], ["O", 0.8454, 0.5211, 0.919], ["Si", 0.7005, 0.7585, 0.8761], ["O", 0.6651, 0.3126, 0.6327], ["Si", 0.3005, 0.0674, 0.8042], ["Si", 0.7757, 0.5314, 0.8899], ["Si", 0.768, 0.0319, 0.6839], ["Si", 0.5387, 0.1464, 0.7176], ["Si", 0.9671, 0.0022, 0.8928], ["O", 0.4397, 0.5164, 0.6289], ["N", 0.9398, 0.4574, 0.6303], ["O", 0.6085, 0.8133, 0.8945], ["N", 0.4017, 0.7713, 0.7288], ["Si", 0.9967, 0.8392, 0.7915], ["O", 0.2089, 0.0052, 0.6742], ["O", 0.5609, 0.2884, 0.736], ["N", 0.2408, 0.546, 0.84], ["O", 0.8966, 0.0097, 0.6722], ["O", 0.2376, 0.659, 0.9498], ["N", 0.5257, 0.4909, 0.9624], ["Si", 0.1668, 0.1924, 0.7279], ["O", 0.349, 0.4492, 0.8001], ["O", 0.4471, 0.4341, 0.7518], ["In", 0.004, 0.2762, 0.9388], ["O", 0.103, 0.27, 0.7097], ["O", 0.2059, 0.411, 0.9577], ["Si", 0.8019, 0.4776, 0.641], ["N", 0.7901, 0.2723, 0.7862], ["O", 0.1266, 0.6237, 0.6665], ["O", 0.8567, 0.7505, 0.7042], ["N", 0.5769, 0.1916, 0.6849], ["O", 0.6412, 0.0755, 0.8898], ["O", 0.0145, 0.9578, 0.63], ["O", 0.41, 0.622, 0.9208], ["O", 0.6586, 0.3704, 0.8805], ["O", 0.9757, 0.1598, 0.9734], ["Si", 0.4822, 0.3722, 0.723], ["O", 0.1384, 0.8198, 0.932], ["Si", 0.4709, 0.9891, 0.8878], ["Si", 0.9657, 0.2825, 0.711], ["O", 0.622, 0.1048, 0.7418], ["N", 0.9296, 0.3106, 0.7442], ["Si", 0.1791, 0.9873, 0.6412], ["O", 0.3047, 0.6552, 0.7853], ["N", 0.7209, 0.8923, 0.6271], ["O", 0.3717, 0.0284, 0.7213], ["O", 0.9586, 0.9102, 0.9199], ["O", 0.1078, 0.7887, 0.7174], ["O", 0.3539, 0.8391, 0.6764], ["Si", 0.768, 0.5786, 0.7011], ["In", 0.6023, 0.579, 0.8083], ["In", 0.6104, 0.299, 0.7822], ["N", 0.0088, 0.5754, 0.7676], ["N", 0.4192, 0.8745, 0.9171], ["O", 0.5603, 0.907, 0.8065], ["Si", 0.5105, 0.3382, 0.9517], ["O", 0.0834, 0.3987, 0.7933], ["O", 0.8269, 0.5276, 0.727], ["Si", 0.6234, 0.9495, 0.6451], ["Si", 0.249, 0.7607, 0.6507], ["Si", 0.8057, 0.1834, 0.893], ["O", 0.4119, 0.0145, 0.8043], ["O", 0.2876, 0.1323, 0.6266], ["O", 0.9142, 0.1128, 0.9013]]}, "structure_after_r2scan": {"lattice_angstrom": [[9.567, 5.524, 0.0], [-9.567, 5.524, 0.0], [0.0, 0.0, 47.559]], "sites_fractional": [["Ga", 0.99, 0.4911, 0.5915], ["Ga", 0.1673, 0.8279, 0.5908], ["Ga", 0.0025, 0.9996, 0.5876], ["Ga", 0.1606, 0.3291, 0.5889], ["Ga", 0.3305, 0.6666, 0.589], ["Ga", 0.3309, 0.1607, 0.5899], ["Ga", 0.4939, 0.5006, 0.5926], ["Ga", 0.671, 0.8336, 0.5897], ["Ga", 0.4999, 0.9979, 0.5922], ["Ga", 0.6649, 0.3259, 0.59], ["Ga", 0.8265, 0.6566, 0.589], ["Ga", 0.844, 0.1583, 0.5901], ["N", 0.1598, 0.659, 0.5772], ["N", 0.3349, 0.9967, 0.5762], ["N", 0.168, 0.1676, 0.576], ["N", 0.3267, 0.4968, 0.5766], ["N", 0.4998, 0.8312, 0.5771], ["N", 0.4987, 0.3324, 0.579], ["N", 0.661, 0.6619, 0.5769], ["N", 0.835, 0.9932, 0.5734], ["N", 0.6729, 0.1628, 0.578], ["N", 0.8286, 0.4912, 0.5752], ["N", 0.9983, 0.8271, 0.577], ["N", 0.9993, 0.3322, 0.5763], ["Ga", 0.1652, 0.6655, 0.5358], ["Ga", 0.334, 0.9993, 0.5356], ["Ga", 0.167, 0.1671, 0.5349], ["Ga", 0.3327, 0.4998, 0.5354], ["Ga", 0.5006, 0.834, 0.5359], ["Ga", 0.5001, 0.334, 0.5364], ["Ga", 0.6656, 0.6663, 0.5359], ["Ga", 0.8332, 0.9992, 0.534], ["Ga", 0.6677, 0.1658, 0.5362], ["Ga", 0.8331, 0.4986, 0.535], ["Ga", 0.9998, 0.8319, 0.5356], ["Ga", 0.9998, 0.3337, 0.5353], ["N", 0.0, 0.5, 0.5219], ["N", 0.1667, 0.8333, 0.5219], ["N", 0.0, 0.0, 0.5219], ["N", 0.1667, 0.3333, 0.5219], ["N", 0.3333, 0.6667, 0.5219], ["N", 0.3333, 0.1667, 0.5219], ["N", 0.5, 0.5, 0.5219], ["N", 0.6667, 0.8333, 0.5219], ["N", 0.5, 0.0, 0.5219], ["N", 0.6667, 0.3333, 0.5219], ["N", 0.8333, 0.6667, 0.5219], ["N", 0.8333, 0.1667, 0.5219], ["Ga", 0.0, 0.5, 0.4807], ["Ga", 0.1667, 0.8333, 0.4807], ["Ga", 0.0, 0.0, 0.4807], ["Ga", 0.1667, 0.3333, 0.4807], ["Ga", 0.3333, 0.6667, 0.4807], ["Ga", 0.3333, 0.1667, 0.4807], ["Ga", 0.5, 0.5, 0.4807], ["Ga", 0.6667, 0.8333, 0.4807], ["Ga", 0.5, 0.0, 0.4807], ["Ga", 0.6667, 0.3333, 0.4807], ["Ga", 0.8333, 0.6667, 0.4807], ["Ga", 0.8333, 0.1667, 0.4807], ["N", 0.1667, 0.6667, 0.4673], ["N", 0.3333, 1.0, 0.4673], ["N", 0.1667, 0.1667, 0.4673], ["N", 0.3333, 0.5, 0.4673], ["N", 0.5, 0.8333, 0.4673], ["N", 0.5, 0.3333, 0.4673], ["N", 0.6667, 0.6667, 0.4673], ["N", 0.8333, 1.0, 0.4673], ["N", 0.6667, 0.1667, 0.4673], ["N", 0.8333, 0.5, 0.4673], ["N", 0.0, 0.8333, 0.4673], ["N", 1.0, 0.3333, 0.4673], ["Ga", 0.1667, 0.6667, 0.4261], ["Ga", 0.3333, 1.0, 0.4261], ["Ga", 0.1667, 0.1667, 0.4261], ["Ga", 0.3333, 0.5, 0.4261], ["Ga", 0.5, 0.8333, 0.4261], ["Ga", 0.5, 0.3333, 0.4261], ["Ga", 0.6667, 0.6667, 0.4261], ["Ga", 0.8333, 1.0, 0.4261], ["Ga", 0.6667, 0.1667, 0.4261], ["Ga", 0.8333, 0.5, 0.4261], ["Ga", 0.0, 0.8333, 0.4261], ["Ga", 1.0, 0.3333, 0.4261], ["N", 0.0, 0.5, 0.4127], ["N", 0.1667, 0.8333, 0.4127], ["N", 0.0, 0.0, 0.4127], ["N", 0.1667, 0.3333, 0.4127], ["N", 0.3333, 0.6667, 0.4127], ["N", 0.3333, 0.1667, 0.4127], ["N", 0.5, 0.5, 0.4127], ["N", 0.6667, 0.8333, 0.4127], ["N", 0.5, 0.0, 0.4127], ["N", 0.6667, 0.3333, 0.4127], ["N", 0.8333, 0.6667, 0.4127], ["N", 0.8333, 0.1667, 0.4127], ["Ga", 0.0, 0.5, 0.3715], ["Ga", 0.1667, 0.8333, 0.3715], ["Ga", 0.0, 0.0, 0.3715], ["Ga", 0.1667, 0.3333, 0.3715], ["Ga", 0.3333, 0.6667, 0.3715], ["Ga", 0.3333, 0.1667, 0.3715], ["Ga", 0.5, 0.5, 0.3715], ["Ga", 0.6667, 0.8333, 0.3715], ["Ga", 0.5, 0.0, 0.3715], ["Ga", 0.6667, 0.3333, 0.3715], ["Ga", 0.8333, 0.6667, 0.3715], ["Ga", 0.8333, 0.1667, 0.3715], ["N", 0.1667, 0.6667, 0.3581], ["N", 0.3333, 1.0, 0.3581], ["N", 0.1667, 0.1667, 0.3581], ["N", 0.3333, 0.5, 0.3581], ["N", 0.5, 0.8333, 0.3581], ["N", 0.5, 0.3333, 0.3581], ["N", 0.6667, 0.6667, 0.3581], ["N", 0.8333, 1.0, 0.3581], ["N", 0.6667, 0.1667, 0.3581], ["N", 0.8333, 0.5, 0.3581], ["N", 0.0, 0.8333, 0.3581], ["N", 1.0, 0.3333, 0.3581], ["H", 0.3333, 1.0, 0.3366], ["H", 0.1667, 0.1667, 0.3366], ["H", 0.3333, 0.5, 0.3366], ["H", 0.5, 0.8333, 0.3366], ["H", 0.6667, 0.6667, 0.3366], ["H", 0.6667, 0.1667, 0.3366], ["H", 0.8333, 0.5, 0.3366], ["H", 0.0, 0.8333, 0.3366], ["H", 1.0, 0.3333, 0.3366], ["Ga", 0.9941, 0.499, 1.0], ["Ga", 0.1744, 0.8582, 0.0012], ["Ga", 0.008, 0.0129, 0.9978], ["Ga", 0.1684, 0.3383, 0.9985], ["Ga", 0.3278, 0.67, 0.0018], ["Ga", 0.3403, 0.1775, 0.0013], ["Ga", 0.5082, 0.5042, 0.9999], ["Ga", 0.659, 0.8325, 0.9944], ["Ga", 0.4877, 0.9977, 0.0004], ["Ga", 0.6695, 0.3348, 0.999], ["Ga", 0.8415, 0.6777, 0.001], ["Ga", 0.848, 0.1627, 0.0009], ["N", 0.1619, 0.6738, 0.0115], ["N", 0.337, 0.0134, 0.0165], ["N", 0.1725, 0.1768, 0.0132], ["N", 0.3361, 0.5063, 0.0123], ["N", 0.4974, 0.8345, 0.0122], ["N", 0.5083, 0.3394, 0.0154], ["N", 0.6716, 0.6763, 0.0122], ["N", 0.8267, 0.9874, 0.0131], ["N", 0.6704, 0.1622, 0.0106], ["N", 0.833, 0.5052, 0.0132], ["N", 0.0018, 0.8397, 0.0154], ["N", 0.0049, 0.3399, 0.0142], ["Ga", 0.165, 0.6675, 0.0541], ["Ga", 0.3337, 0.002, 0.0561], ["Ga", 0.1671, 0.1675, 0.0542], ["Ga", 0.3337, 0.4998, 0.0542], ["Ga", 0.5016, 0.834, 0.0541], ["Ga", 0.5012, 0.3339, 0.0551], ["Ga", 0.6677, 0.669, 0.0535], ["Ga", 0.832, 0.9964, 0.0538], ["Ga", 0.6673, 0.1662, 0.0535], ["Ga", 0.8326, 0.5007, 0.0543], ["Ga", 0.9997, 0.8341, 0.0552], ["Ga", 0.0013, 0.3342, 0.0548], ["N", 0.0, 0.5, 0.0681], ["N", 0.1667, 0.8333, 0.0681], ["N", 0.0, 0.0, 0.0681], ["N", 0.1667, 0.3333, 0.0681], ["N", 0.3333, 0.6667, 0.0681], ["N", 0.3333, 0.1667, 0.0681], ["N", 0.5, 0.5, 0.0681], ["N", 0.6667, 0.8333, 0.0681], ["N", 0.5, 0.0, 0.0681], ["N", 0.6667, 0.3333, 0.0681], ["N", 0.8333, 0.6667, 0.0681], ["N", 0.8333, 0.1667, 0.0681], ["Ga", 0.0, 0.5, 0.1092], ["Ga", 0.1667, 0.8333, 0.1092], ["Ga", 0.0, 0.0, 0.1092], ["Ga", 0.1667, 0.3333, 0.1092], ["Ga", 0.3333, 0.6667, 0.1092], ["Ga", 0.3333, 0.1667, 0.1092], ["Ga", 0.5, 0.5, 0.1092], ["Ga", 0.6667, 0.8333, 0.1092], ["Ga", 0.5, 0.0, 0.1092], ["Ga", 0.6667, 0.3333, 0.1092], ["Ga", 0.8333, 0.6667, 0.1092], ["Ga", 0.8333, 0.1667, 0.1092], ["N", 0.1667, 0.6667, 0.1227], ["N", 0.3333, 1.0, 0.1227], ["N", 0.1667, 0.1667, 0.1227], ["N", 0.3333, 0.5, 0.1227], ["N", 0.5, 0.8333, 0.1227], ["N", 0.5, 0.3333, 0.1227], ["N", 0.6667, 0.6667, 0.1227], ["N", 0.8333, 1.0, 0.1227], ["N", 0.6667, 0.1667, 0.1227], ["N", 0.8333, 0.5, 0.1227], ["N", 0.0, 0.8333, 0.1227], ["N", 1.0, 0.3333, 0.1227], ["Ga", 0.1667, 0.6667, 0.1638], ["Ga", 0.3333, 1.0, 0.1638], ["Ga", 0.1667, 0.1667, 0.1638], ["Ga", 0.3333, 0.5, 0.1638], ["Ga", 0.5, 0.8333, 0.1638], ["Ga", 0.5, 0.3333, 0.1638], ["Ga", 0.6667, 0.6667, 0.1638], ["Ga", 0.8333, 1.0, 0.1638], ["Ga", 0.6667, 0.1667, 0.1638], ["Ga", 0.8333, 0.5, 0.1638], ["Ga", 0.0, 0.8333, 0.1638], ["Ga", 1.0, 0.3333, 0.1638], ["N", 0.0, 0.5, 0.1773], ["N", 0.1667, 0.8333, 0.1773], ["N", 0.0, 0.0, 0.1773], ["N", 0.1667, 0.3333, 0.1773], ["N", 0.3333, 0.6667, 0.1773], ["N", 0.3333, 0.1667, 0.1773], ["N", 0.5, 0.5, 0.1773], ["N", 0.6667, 0.8333, 0.1773], ["N", 0.5, 0.0, 0.1773], ["N", 0.6667, 0.3333, 0.1773], ["N", 0.8333, 0.6667, 0.1773], ["N", 0.8333, 0.1667, 0.1773], ["Ga", 0.0, 0.5, 0.2184], ["Ga", 0.1667, 0.8333, 0.2184], ["Ga", 0.0, 0.0, 0.2184], ["Ga", 0.1667, 0.3333, 0.2184], ["Ga", 0.3333, 0.6667, 0.2184], ["Ga", 0.3333, 0.1667, 0.2184], ["Ga", 0.5, 0.5, 0.2184], ["Ga", 0.6667, 0.8333, 0.2184], ["Ga", 0.5, 0.0, 0.2184], ["Ga", 0.6667, 0.3333, 0.2184], ["Ga", 0.8333, 0.6667, 0.2184], ["Ga", 0.8333, 0.1667, 0.2184], ["N", 0.1667, 0.6667, 0.2319], ["N", 0.3333, 1.0, 0.2319], ["N", 0.1667, 0.1667, 0.2319], ["N", 0.3333, 0.5, 0.2319], ["N", 0.5, 0.8333, 0.2319], ["N", 0.5, 0.3333, 0.2319], ["N", 0.6667, 0.6667, 0.2319], ["N", 0.8333, 1.0, 0.2319], ["N", 0.6667, 0.1667, 0.2319], ["N", 0.8333, 0.5, 0.2319], ["N", 0.0, 0.8333, 0.2319], ["N", 1.0, 0.3333, 0.2319], ["H", 0.3333, 1.0, 0.2533], ["H", 0.1667, 0.1667, 0.2533], ["H", 0.3333, 0.5, 0.2533], ["H", 0.5, 0.8333, 0.2533], ["H", 0.6667, 0.6667, 0.2533], ["H", 0.6667, 0.1667, 0.2533], ["H", 0.8333, 0.5, 0.2533], ["H", 0.0, 0.8333, 0.2533], ["H", 1.0, 0.3333, 0.2533], ["N", 0.4103, 0.0954, 0.8859], ["Si", 0.3437, 0.5502, 0.648], ["O", 0.9019, 0.4319, 0.8241], ["Si", 0.9972, 0.8303, 0.726], ["O", 0.9498, 0.7039, 0.8153], ["N", 0.5213, 0.0101, 0.6315], ["In", 0.4351, 0.7116, 0.8509], ["Si", 0.2591, 0.0523, 0.7064], ["O", 0.8058, 0.0332, 0.7662], ["N", 0.6282, 0.8127, 0.9535], ["N", 0.4404, 0.9004, 0.8557], ["N", 0.4021, 0.2275, 0.7914], ["N", 0.9331, 0.7666, 0.7598], ["O", 0.777, 0.5851, 0.6244], ["O", 0.8756, 0.1297, 0.8206], ["O", 0.8859, 0.7222, 0.9603], ["Si", 0.6184, 0.1618, 0.6539], ["O", 0.1354, 0.078, 0.8816], ["N", 0.8799, 0.2714, 0.8633], ["Si", 0.5289, 0.7882, 0.9245], ["N", 0.1785, 0.2296, 0.7633], ["In", 0.6813, 0.6529, 0.9395], ["Si", 0.9625, 0.4031, 0.7745], ["O", 0.3293, 0.6875, 0.6294], ["Si", 0.5019, 0.2785, 0.8884], ["N", 0.3248, 0.2328, 0.7124], ["O", 0.9767, 0.3672, 0.6837], ["O", 0.3512, 0.908, 0.9702], ["O", 0.9508, 0.4388, 0.9629], ["O", 0.6477, 0.7323, 0.7826], ["O", 0.828, 0.1211, 0.7126], ["N", 0.8321, 0.2629, 0.923], ["O", 0.9493, 0.9389, 0.8043], ["O", 0.6458, 0.1503, 0.8319], ["O", 0.3893, 0.2876, 0.8667], ["Si", 0.2842, 0.1167, 0.8672], ["O", 0.8023, 0.511, 0.6741], ["In", 0.1963, 0.6945, 0.7424], ["Si", 0.8706, 0.5892, 0.759], ["Si", 0.4362, 0.7603, 0.6931], ["N", 0.6049, 0.8856, 0.6818], ["Si", 0.7812, 0.1576, 0.7549], ["O", 0.2461, 0.0536, 0.836], ["Si", 0.0303, 0.8492, 0.9453], ["N", 0.7174, 0.6328, 0.8957], ["Si", 0.3399, 0.3259, 0.7767], ["N", 0.3826, 0.6017, 0.6802], ["O", 0.8638, 0.8926, 0.8705], ["Si", 0.8645, 0.5536, 0.8325], ["Si", 0.2949, 0.8198, 0.9417], ["O", 0.1693, 0.9382, 0.788], ["O", 0.3778, 0.199, 0.9641], ["N", 0.1859, 0.8403, 0.6306], ["N", 0.6642, 0.331, 0.959], ["O", 0.9083, 0.584, 0.8661], ["Si", 0.8919, 0.9996, 0.6389], ["O", 0.697, 0.4865, 0.8318], ["O", 0.7283, 0.5075, 0.7781], ["Si", 0.8161, 0.3853, 0.9414], ["Si", 0.2424, 0.5105, 0.8054], ["In", 0.0755, 0.4416, 0.8671], ["N", 0.7487, 0.1183, 0.6569], ["N", 0.101, 0.0088, 0.7235], ["O", 0.5977, 0.4983, 0.7054], ["In", 0.7477, 0.8989, 0.8139], ["O", 0.958, 0.1412, 0.6191], ["O", 0.1112, 0.9626, 0.9697], ["Si", 0.8187, 0.2451, 0.8276], ["Si", 0.2621, 0.532, 0.9348], ["O", 0.172, 0.4283, 0.641], ["Si", 0.0502, 0.4576, 0.6552], ["In", 0.0013, 0.1391, 0.7869], ["Si", 0.5176, 0.9912, 0.8258], ["O", 0.1464, 0.4577, 0.9097], ["O", 0.4848, 0.3343, 0.918], ["N", 0.6298, 0.7198, 0.8432], ["In", 0.5031, 0.7676, 0.7646], ["O", 0.8492, 0.5152, 0.9198], ["Si", 0.7071, 0.7535, 0.876], ["O", 0.6631, 0.31, 0.6331], ["Si", 0.3051, 0.0612, 0.8043], ["Si", 0.783, 0.5255, 0.8901], ["Si", 0.7658, 0.0295, 0.6846], ["Si", 0.5382, 0.1399, 0.7179], ["Si", 0.9764, 0.9987, 0.8932], ["O", 0.4396, 0.513, 0.6284], ["N", 0.9366, 0.4511, 0.6302], ["O", 0.6157, 0.8073, 0.8948], ["N", 0.3993, 0.7595, 0.729], ["Si", 0.001, 0.8335, 0.7921], ["O", 0.2096, 0.0006, 0.6747], ["O", 0.561, 0.282, 0.7363], ["N", 0.2425, 0.5413, 0.8404], ["O", 0.8944, 0.0073, 0.6729], ["O", 0.259, 0.6597, 0.9529], ["N", 0.5322, 0.4892, 0.9622], ["Si", 0.1672, 0.1848, 0.7285], ["O", 0.3494, 0.441, 0.8009], ["O", 0.4485, 0.4281, 0.7524], ["In", 0.0082, 0.2713, 0.939], ["O", 0.1027, 0.2605, 0.7099], ["O", 0.2099, 0.4035, 0.9576], ["Si", 0.8011, 0.4742, 0.6415], ["N", 0.7942, 0.2645, 0.7862], ["O", 0.1246, 0.6176, 0.6658], ["O", 0.8567, 0.7442, 0.7051], ["N", 0.5728, 0.1866, 0.6852], ["O", 0.6473, 0.0661, 0.8897], ["O", 0.0135, 0.9534, 0.631], ["O", 0.4155, 0.615, 0.9206], ["O", 0.6661, 0.3634, 0.8813], ["O", 0.9712, 0.1479, 0.9729], ["Si", 0.4824, 0.3659, 0.7235], ["O", 0.1446, 0.8069, 0.9331], ["Si", 0.477, 0.9827, 0.8875], ["Si", 0.9698, 0.28, 0.7111], ["O", 0.6239, 0.1007, 0.7422], ["N", 0.9344, 0.3095, 0.7441], ["Si", 0.1781, 0.9832, 0.6417], ["O", 0.3065, 0.6458, 0.7855], ["N", 0.7192, 0.8891, 0.6275], ["O", 0.3718, 0.0212, 0.7221], ["O", 0.9745, 0.9104, 0.9206], ["O", 0.1073, 0.7799, 0.718], ["O", 0.3516, 0.8329, 0.6768], ["Si", 0.7683, 0.5727, 0.7018], ["In", 0.6067, 0.5713, 0.8087], ["In", 0.6126, 0.2871, 0.7815], ["N", 0.0109, 0.5698, 0.7682], ["N", 0.4237, 0.8658, 0.9166], ["O", 0.5617, 0.8976, 0.8065], ["Si", 0.5124, 0.3349, 0.9514], ["O", 0.0846, 0.3907, 0.7939], ["O", 0.8256, 0.5214, 0.7279], ["Si", 0.6219, 0.9459, 0.6457], ["Si", 0.2485, 0.7564, 0.6509], ["Si", 0.8108, 0.1777, 0.893], ["O", 0.4167, 0.0084, 0.8037], ["O", 0.285, 0.1279, 0.6268], ["O", 0.9234, 0.1097, 0.9016]]}, "definitions": "The barrier for holes is the channel's valence edge less the insulator's, and that for electrons is the insulator's conduction edge less the channel's. By our own rule, the glass's valence edge passes over one filled level for every 20 anions, which in oxides usually puts it 0.2 to 0.7 eV under the highest, and with nitrogen can put it further. Its conduction edge passes over up to as many empty levels that are spread over fewer than ten atoms.", "run_times": ["r²SCAN and HSE06 on the channel's crystal (4 atoms): 11 s on 16 vCPUs (Intel Xeon).", "melt, quench and vibrations of the glass with PET-MAD, 6 runs (122 atoms): 2,942 to 3,242 s each on 4 vCPUs (AMD EPYC).", "r²SCAN relaxation of the glass in the DFT code, 5 runs (122 atoms): 268 to 362 s each on 16 vCPUs (Intel Xeon).", "levels of the glass in the DFT code, once with HSE06 and twice with dielectric-dependent PBE0, 5 runs (122 atoms): 294 to 440 s each on 16 vCPUs (Intel Xeon).", "r²SCAN relaxation of the glass in the DFT code, with no result: 646 s on 16 vCPUs (Intel Xeon).", "melt and quench of the insulator on the channel with PET-MAD, 10 runs (308 atoms): 714 to 1,751 s each on 16 vCPUs (AMD EPYC, Intel Xeon).", "r²SCAN relaxation of the stack in the DFT code, 10 runs (398 atoms): 426 to 1,520 s each on 16 vCPUs (Intel Xeon)."]}